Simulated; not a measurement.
{"formula": "Y2CoPtO6", "space_group": "P2_1/c", "property": "band gap and magnetic moments under pressure", "method": {"name": "r²SCAN+U (U = 2.3 eV on Co), from cells of slightly less and more volume with the shape and atoms relaxed, at 0 K", "program": "dft", "known_error": "In our tests of r²SCAN on nine mostly stiff crystals without moments, the gap's dE/d ln V was on average 1.0 eV from the measured one and its dE/dP 7 meV per GPa, though a soft crystal's error per GPa can be many times that, and those tests say nothing of a magnet's slopes."}, "notes": ["The slopes leave out spin–orbit coupling, which can change them.", "The remaining notes are on the crystal's structure and ground state.", "In our tests on oxides, the gap in r²SCAN with a U missed measured ones by 0.5 eV on average, and was about as often too wide as too narrow.", "r²SCAN+U can choose the wrong magnetic order, or give one to a crystal that really has none."], "values": {"gap_slope_with_pressure_meV_per_GPa": 8.4, "gap_slope_with_log_volume_eV": -1.53, "least_direct_gap_slope_with_log_volume_eV": -2.1, "log_moment_slope_with_log_volume": -0.01, "hydrostatic_bulk_modulus_GPa": 182}, "structure": {"cell": {"a": 5.288, "b": 5.739, "c": 9.284, "beta": 124.87}, "sites": [["Y", "4e", 0.2258, 0.0764, 0.7503], ["Co", "2a", 0, 0, 0], ["Pt", "2d", 0.5, 0, 0.5], ["O", "4e", 0.1267, 0.1884, 0.4406], ["O", "4e", 0.259, 0.6968, 0.4383], ["O", "4e", 0.3762, 0.0493, 0.2518]], "relaxed_in": "r²SCAN+U (U = 2.3 eV on Co)", "starting_structure": "a guess, made by putting other elements into a known structure and scaling its cell"}, "ground_state": {"method": "r²SCAN+U", "program": "dft", "energy_above_hull_meV_per_atom": 28, "band_gap_eV": 2.26, "band_gap_with_spin_orbit_eV": 2.26, "magnetic_order": "ferromagnetic"}, "notes_on_the_results": {"notes": ["With 2% less and more volume (steps of 0.02 in ln V), and the shape and atoms relaxed, in the same magnetic order, the pressure changes by +3.80 and −3.47 GPa, which is a bulk modulus of 182 GPa. Each 1% of volume changes a by 0.42%, b by 0.12% and c by 0.43%, and the angles too.", "The r²SCAN+U gap changes by +28 meV when squeezed and by −33 meV when stretched, so dE/d ln V is −1.53 eV and dE/dP is 8.4 meV per GPa.", "The least direct gap changes by +41 meV when squeezed and by −43 meV when stretched, so its dE/d ln V is −2.10 eV and its dE/dP is 11.6 meV per GPa.", "The integral of the spin density's size, which is 0.31 μB per atom, changes by +0.03% when squeezed and by −0.03% when stretched, so d ln m/d ln V is −0.01. The net moment doesn't change."]}, "run_times": {"this_property": ["r²SCAN+U relaxation in a fixed cell, 9 runs (20 atoms, 168 k-points, spin-polarised): from 19 s (1 step) to 64 s (4 steps) on 16 vCPUs (AMD EPYC), summing to 7.2 min.", "r²SCAN+U single point with band energies, 3 runs (20 atoms, 168 k-points, spin-polarised): from 29 s (bands at 70 k-points) to 34 s (bands at 77 k-points) on 16 vCPUs (AMD EPYC), summing to 93 s.", "Together these used 2.3 vCPU-hours."]}}